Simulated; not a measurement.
{"series": "Loss of NEt2 from Ga(NEt2)Z2 as a radical, in the gas", "what_changes": "the ligand Z, which stays", "about": "These values are gathered from the members' own records, and the series may have further members that aren't given here. A pair of members is compared in the methods that have both. The methods disagree on it if two put it in opposite orders, each by more than any stated margin, and it's otherwise too close to tell if one is within that margin. Signs are counted likewise. A percentage is null where the mean size is within the margin. Agreement between methods doesn't show that they're right.", "quantities": [{"quantity": "the reaction's enthalpy at 298 K, in kJ/mol", "methods_and_checks": ["Single points, in Gaussian bases, on PBE0-D3(BJ) structures, with shared vibrational and spin–orbit terms. CCSD(T) is in a triple-zeta basis, with MP2's correction to quadruple zeta. A member may never have been made. The check that follows covers only the members that are marked as within it. On 36 measured main-group bond enthalpies (nearly all to H, halogens or alkyls, and none of them to Ga or In), ωB97M-V is off by a mean of 10 kJ/mol (3.1%), and passes the marks that were set beforehand."], "members": [{"member": "GaH2(NEt2) (Z = H)", "ωB97M-V": 328.0, "PBE0-D3(BJ)": 317.5, "r²SCAN-D4": 309.5, "ωB97M(2)": 342.2, "CCSD(T)": 345.8}, {"member": "GaMe2(NEt2) (Z = Me)", "ωB97M-V": 327.7, "PBE0-D3(BJ)": 314.5, "r²SCAN-D4": 304.9, "ωB97M(2)": 339.9, "CCSD(T)": 344.2}, {"member": "GaCl2(NEt2) (Z = Cl)", "ωB97M-V": 302.8, "PBE0-D3(BJ)": 290.7, "r²SCAN-D4": 279.3, "ωB97M(2)": 317.4, "CCSD(T)": 322.4}, {"member": "Ga(NEt2)3 (Z = NEt2, diethylamido)", "ωB97M-V": 309.0, "PBE0-D3(BJ)": 290.9, "r²SCAN-D4": 272.2, "ωB97M(2)": 316.0, "CCSD(T)": 319.5}], "agreement": {"margin": 4.0, "all methods": {"on_each_member's_sign": {"agree": 4, "disagree": 0}, "on_each_pair's_order": {"agree": 4, "disagree": 1, "too_close_to_tell": 1}}, "PBE0-D3(BJ) against ωB97M-V": {"on_each_member's_sign": {"agree": 4, "disagree": 0}, "on_each_pair's_order": {"agree": 4, "disagree": 0, "too_close_to_tell": 2}, "mean_difference": -13.5, "mean_absolute_difference_as_percent_of_the_mean_size": 4.3, "mean_absolute_difference_in_changes_between_members_as_percent_of_their_mean_size": 25.3}, "r²SCAN-D4 against ωB97M-V": {"on_each_member's_sign": {"agree": 4, "disagree": 0}, "on_each_pair's_order": {"agree": 4, "disagree": 1, "too_close_to_tell": 1}, "mean_difference": -25.4, "mean_absolute_difference_as_percent_of_the_mean_size": 8.0, "mean_absolute_difference_in_changes_between_members_as_percent_of_their_mean_size": 59.0}, "ωB97M(2) against ωB97M-V": {"on_each_member's_sign": {"agree": 4, "disagree": 0}, "on_each_pair's_order": {"agree": 4, "disagree": 0, "too_close_to_tell": 2}, "mean_difference": 12.0, "mean_absolute_difference_as_percent_of_the_mean_size": 3.8, "mean_absolute_difference_in_changes_between_members_as_percent_of_their_mean_size": 26.3}, "CCSD(T) against ωB97M-V": {"on_each_member's_sign": {"agree": 4, "disagree": 0}, "on_each_pair's_order": {"agree": 4, "disagree": 0, "too_close_to_tell": 2}, "mean_difference": 16.1, "mean_absolute_difference_as_percent_of_the_mean_size": 5.1, "mean_absolute_difference_in_changes_between_members_as_percent_of_their_mean_size": 30.3}}}, {"quantity": "the length of the bond that breaks, in Å", "methods_and_checks": ["Relaxed in PBE0-D3(BJ), in the DFT code. On 33 measured gas-phase bond lengths, PBE0-D3(BJ) is off by a mean of 0.009 Å (0.5%), and passes the marks that were set beforehand."], "members": [{"member": "GaH2(NEt2) (Z = H)", "PBE0-D3(BJ)": 1.811}, {"member": "GaMe2(NEt2) (Z = Me)", "PBE0-D3(BJ)": 1.825}, {"member": "GaCl2(NEt2) (Z = Cl)", "PBE0-D3(BJ)": 1.786}, {"member": "Ga(NEt2)3 (Z = NEt2, diethylamido)", "PBE0-D3(BJ)": 1.829}]}]}